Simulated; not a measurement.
{"formula": "KNdGeS4", "space_group": "P2_1", "property": "surface energy and band edges", "of": {"face": "(0 0 1)", "termination": "K, with S at 0.72 Å beneath it as cut"}, "method": {"name": "r²SCAN+rVV10 on a slab, with HSE06 for the band edges that are marked so", "program": "our DFT code", "known_error": "In our tests on ten faces, ionisation energies were on average 0.4 eV off in HSE06 and 0.8 in r²SCAN, and up to 1.1 and 1.7 too low (MgO), and seven faces' affinities 0.3 and 0.4 eV off on average, and up to 0.9 and 1.2; the surface energy is untested."}, "notes": ["The cut breaks 13.6 K–S (3.19 to 3.45 Å) bonds per nm², for the two new faces together.", "The band edges leave out the 4f levels of Nd, which may really lie in the gap and set the ionisation energy or the affinity.", "The slab is bare and stoichiometric. A learned potential (PET-OMat) chose its cut and starting positions, from which r²SCAN+rVV10 relaxed it, with its middle held. A reconstruction may have been missed.", "The remaining notes are on the crystal's structure and ground state.", "Nd is calculated as trivalent, with its 4f electrons held in the core, so their moment and levels are left out. Its PAW file is pslibrary's, regenerated with an added f projector that was set by agreement with VASP.", "The gap in r²SCAN+rVV10 is usually too narrow, but the 4f levels that are left out, above all Pr's and Tb's, can really lie inside a wide gap, and make the real one narrower still."], "values": {"surface_energy_J_per_m2": 0.25, "ionisation_energy_eV": 4.51, "electron_affinity_eV": 1.81, "ionisation_energy_hse06_eV": 4.87, "electron_affinity_hse06_eV": 1.54, "gap_at_face_eV": 2.7, "tensile_surface_stress_averaged_over_directions_N_per_m": 0.1, "outer_atoms_move_out_from_slab_middle_A": {"K": -0.2}}, "structure": {"cell": {"a": 6.591, "b": 6.696, "c": 8.566, "beta": 107.71}, "sites": [["K", "2a", 0.2331, 0, 0.4353], ["Nd", "2a", 0.2706, 0.0131, 0.9467], ["Ge", "2a", 0.2804, 0.4831, 0.1843], ["S", "2a", 0.0823, 0.4804, 0.3467], ["S", "2a", 0.0818, 0.4322, 0.9273], ["S", "2a", 0.4767, 0.7433, 0.7693], ["S", "2a", 0.4833, 0.7525, 0.2157]], "relaxed_in": "r²SCAN+rVV10", "starting_structure": "a calculated one from the Materials Project", "slab": {"atoms": 42, "thickness_A": 24.5, "surface_cell": {"a": 6.59, "b": 6.7, "gamma": 90.0}}}, "ground_state": {"method": "r²SCAN+rVV10", "program": "our DFT code", "energy_above_hull_meV_per_atom": 0, "magnetic_order_without_4f_moments": "none"}, "run_times": {"this_property": ["The learned potential PET-OMat, first guess at the structure, which DFT may not use (14 atoms): 7 s on 4 vCPUs (AMD EPYC).", "The learned potential PET-OMat, screening and relaxations of candidate slabs, 4 runs (at most 128 atoms): from 40 s (1 face) to 5.1 min (13 faces) on 16 vCPUs (AMD EPYC), summing to 8.6 min.", "Our DFT code, r²SCAN+rVV10 relaxation in a fixed cell, 6 runs (cell with vacuum): from 12 s (28 atoms, 9 k-points, 5 steps) to 55 s (112 atoms, 3 k-points, 5 steps) on 16 vCPUs, summing to 3.2 min.", "Our DFT code, r²SCAN+rVV10 single point, 10 runs: from 7 s (28 atoms, 20 k-points) to 88 s (84 atoms, 4 k-points, cell with vacuum) on 16 vCPUs, summing to 4.8 min.", "Our DFT code, r²SCAN+rVV10 single point, 6 runs: from 18 s (14 atoms, 36 k-points) to 33 s (14 atoms, 40 k-points) on 4 vCPUs (Intel Xeon), summing to 2.7 min.", "Our DFT code, r²SCAN+rVV10 single point with band energies, 3 runs (cell with vacuum): from 22 s (42 atoms, 9 k-points, bands at 14 k-points) to 1.7 min (112 atoms, 3 k-points, bands at 10 k-points) on 16 vCPUs, summing to 3.0 min.", "Our DFT code, r²SCAN+rVV10 single point with band energies (14 atoms, 24 k-points, bands at 1 k-point): 19 s on 4 vCPUs (Intel Xeon).", "Our DFT code, HSE06 single point with band energies (14 atoms, 24 k-points, bands at 4 k-points): 2.3 min on 16 vCPUs (AMD EPYC).", "Our DFT code, HSE06 single point, 2 runs (28 atoms, 4 k-points, cell with vacuum): 3.3 to 5.9 min each on 16 vCPUs (AMD EPYC).", "Our DFT code, HSE06 single point (70 atoms, 2 k-points, cell with vacuum): 73 min on 32 vCPUs (Intel Xeon).", "Together these used 47 vCPU-hours.", "These runs were for 5 cuts of its faces together."]}}